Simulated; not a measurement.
{"formula": "Na2MgCl4", "space_group": "Pbam", "property": "spin–orbit splittings at the band edges", "method": {"name": "r²SCAN with spin–orbit coupling", "program": "dft", "known_error": "In our tests on 11 semiconductors with no atom heavier than tellurium, r²SCAN's split-off energies were typically 5% under the measured ones (in Carrier and Wei, arXiv:cond-mat/0403409), while its gaps are usually too narrow, and its spin splittings have had only one test against measurement (Sakano et al., arXiv:1205.3005)."}, "notes": ["The bands, and so the gap, were made self-consistent with spin–orbit coupling, with no atom moved.", "The crystal has an inversion, which with time reversal keeps every level twofold, so no band's spins are split.", "Coordinates of k are in the reciprocal axes of the conventional cell.", "The remaining notes are on the crystal's structure and ground state.", "The gap of a halide in r²SCAN is typically 25 to 35% too narrow, by our tests."], "caution": "The crystal's structure or ground state is in some doubt; see the notes after the results.", "values": {"r²SCAN_gap_without_the_coupling_eV": 5.8, "r²SCAN_gap_with_the_coupling_eV": 5.79, "valence_top_at": "near k = (0.09, 0.14, 0.01)", "conduction_bottom_at": "Γ", "valence_spin_splitting_meV": 0, "valence_spin_splitting_coefficient_α_eV_Å": 0, "conduction_spin_splitting_meV": 0, "conduction_spin_splitting_coefficient_α_eV_Å": 0}, "structure": {"cell": {"a": 6.88, "b": 11.881, "c": 3.799}, "sites": [["Na", "4g", 0.0838, 0.3193, 0], ["Mg", "2b", 0, 0, 0.5], ["Cl", "4g", 0.2373, 0.0443, 0], ["Cl", "4h", 0.1218, 0.8046, 0.5]], "relaxed_in": "r²SCAN", "starting_structure": "a calculated one from the Materials Project"}, "ground_state": {"method": "r²SCAN", "program": "dft", "energy_above_hull_meV_per_atom": 8, "magnetic_order": "none"}, "notes_on_the_results": {"notes": ["Without the coupling, neither edge is a threefold level that lies clear of the other bands, so no split-off energy is given.", "The remaining notes are on the crystal's structure and ground state.", "Learned potentials relaxed some other structures of this formula and put them higher, and DFT didn't calculate them, so one may still be lower."]}, "run_times": {"this_property": ["r²SCAN+SOC single point with band energies (14 atoms, 30 k-points, with a search for the band edges over many further k-points): 15 s on 16 vCPUs (AMD EPYC)."]}}